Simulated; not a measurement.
{"formula": "KMnH2Cl8", "space_group": "P-1", "property": "refractive index and optical absorption", "method": {"name": "r²SCAN+U+rVV10 by independent particles, moved to HSE06's gap, without excitons, local fields, phonons or spin–orbit coupling", "program": "dft", "known_error": "We have no test on magnets, and in our tests on 54 other crystals with direct gaps over 1.2 eV, it missed the refractive index measured below the gap by 3% on average."}, "notes": ["Those differ slightly, which adds to the error of any difference between the runs, and can by itself fail a check.", "HSE06 can hold up moments and open a false gap in a compound that is really a metal, as many with one d electron or a mixed valence are.", "The onsets share the error of HSE06's gap. In our tests on 44 magnetic insulators of 3d metals, HSE06 missed the measured gap, mostly an edge of absorption, by 0.7 eV on average, and was usually too wide.", "Coordinates of k are in the reciprocal axes of the conventional cell.", "The remaining notes are on the crystal's structure and ground state.", "In our tests on five chlorides and bromides, the gap in r²SCAN with a U was up to 1.5 eV too narrow.", "r²SCAN+U+rVV10 can choose the wrong magnetic order, or give one to a crystal that really has none."], "caution": "Some of these results are doubtful; see the notes after them.", "values": {"refractive_index_at_long_wavelengths": 2.09, "electronic_permittivity": 4.4, "refractive_index_at_589_nm": 1.94, "refractive_index_at_589_nm_by_polarisation": {"at 3° from a": 1.74, "nearly perpendicular to the ab plane": 1.91, "at 9° from b": 2.12}, "birefringence_at_long_wavelengths": 0.463, "birefringence_at_589_nm": 0.378, "abbe_number": null, "onset_of_direct_absorption_at_1_per_μm_eV": 1.39, "onset_above_band_gap_eV": 0.1, "onset_of_direct_absorption_at_10_per_μm_eV": 1.55, "direct_absorption_at_589_nm_per_μm": 11, "efficiency_of_an_ideal_solar_cell_0.5_μm_thick_by_direct_absorption_percent": 30.4}, "structure": {"cell": {"a": 5.801, "b": 6.115, "c": 8.517, "alpha": 76.85, "beta": 82.5, "gamma": 86.43}, "sites": [["K", "1a", 0, 0, 0], ["Mn", "1b", 0, 0, 0.5], ["H", "2i", 0.4348, 0.7265, 0.261], ["Cl", "2i", 0.0803, 0.2575, 0.6366], ["Cl", "2i", 0.1424, 0.2305, 0.2631], ["Cl", "2i", 0.3599, 0.8251, 0.5296], ["Cl", "2i", 0.4916, 0.709, 0.1121]], "relaxed_in": "r²SCAN+U+rVV10 (U = 1.7 eV on Mn)", "starting_structure": "a calculated one from the Alexandria database"}, "ground_state": {"method": "r²SCAN+U+rVV10", "program": "dft", "energy_above_hull_meV_per_atom": 97, "magnetic_order": "ferrimagnetic", "kind_of_order_is_decided_in_this_method": false}, "notes_on_the_results": {"notes": ["Every transition is moved up by 0.88 eV, which makes the least direct gap 1.34 eV, as in HSE06. The band gap in HSE06 is 1.29 eV, and without phonons nothing is absorbed between the two.", "The transition across r²SCAN+U+rVV10's least direct gap, at a point near k = (0.2, 0.39, 0.44), is weak: its Kane energy 2|p|²/m is 0.02 eV, as a mean over polarisations. No transition at that point up to 3.0 eV higher has a mean Kane energy of 1 eV.", "Some polarisation reaches 1 per μm at 1.34 eV, and at 1.71 eV all of them do, a spread of 0.37 eV. The first polarisation lies at 18° from b and the last nearly perpendicular to the ab plane, 86° apart.", "Up to 8 eV, the mean ε₂, smoothed by 0.1 eV, has 5 peaks, of which the lowest in energy and the most prominent are 3.4 at 1.6 eV, 2.5 at 2.8 eV, 3.6 at 4.7 eV and 1.2 at 7.0 eV.", "Light of 589 nm lies above the direct gap, so the index there is the real part of a complex one, which we haven't tested and which can change fast with the wavelength. The mean index doesn't rise from 656 nm to 486, where it is 2.16 and 2.04, so it has no Abbe number.", "The mean indices, the absorption, its onsets and the efficiency are from n and k averaged over the three principal polarisations, whose permittivities are the eigenvalues of the complex tensor. The electronic permittivity is the mean of those eigenvalues in the static limit, and so needn't be the mean index squared. At 589 nm the three polarisations have indices of 1.89, 1.92 and 2.01, and coefficients 4πk/λ of 28, 1.8 and 3.4 per μm. The principal polarisations aren't all linear here, so their indices differ from those of linear ones, which give the birefringence. The onsets that are given for single polarisations are for linear ones, which needn't be these. Where the polarisations differ much, a real film or powder can be far from their mean, depending on its grains' size and orientation.", "Sunlight (AM1.5G) offers 36.0 mA/cm² above the band gap of 1.29 eV, of which a film 500 nm thick on a mirror, with no reflection at its front, absorbs 33.2. With only the radiative loss of a perfect absorber with that gap, a film's efficiency would be 30.4%. That is as uncertain as the absorption near the edge.", "The shift exceeds the gap that it corrects, so the strength of the absorption near the edge is uncertain. Where that absorption is strong, the index is uncertain too, even at long wavelengths. In a magnet one shift for all transitions is crude, and those within an ion's own shell, which colour many such crystals, are missing. Local fields would lower the index and the absorption most for light polarised perpendicular to its layers. In our tests on four layered semiconductors, that index less the one within the layers was 0.2 to 0.6 too high, so a large birefringence may be half the real one, and a small one many times too small or of the wrong sign.", "The remaining notes are on the crystal's structure and ground state.", "The magnetic order is undecided, since the lowest states are too close to rank with confidence."]}, "run_times": {"this_property": ["HSE06 single point with band energies (12 atoms, 32 k-points, bands at 7 k-points, spin-polarised): 1.8 min on 16 vCPUs (Intel Xeon).", "PBEsol+U single point (12 atoms, 12 k-points, spin-polarised): 10 s on 4 vCPUs (Intel Xeon).", "PBEsol+U single point, 5 runs (12 atoms, 12 k-points, spin-polarised): 4 to 5 s each on 16 vCPUs (Intel Xeon), summing to 21 s.", "PBEsol+U search for the lowest filling of the orbitals (12 atoms, 12 k-points, spin-polarised, light settings): 7 s on 4 vCPUs (Intel Xeon).", "HSE06 single point with band energies (12 atoms, 32 k-points, bands at 7 k-points, spin-polarised): 12 min on 16 vCPUs (Intel Xeon).", "r²SCAN+U+rVV10 single point with independent-particle optics, 2 runs (12 atoms, 144 k-points, spin-polarised): 2.7 min (1 k-point for the optics, 21 empty bands) and 16 min (59 empty bands, k·p interpolation between the k-points) on 16 vCPUs (Intel Xeon).", "Together these used 8.6 vCPU-hours."]}}